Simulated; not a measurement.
{"formula": "Mg2Ni2In", "space_group": "Immm", "property": "relaxed structure and formation energy", "method": {"name": "r²SCAN", "program": "dft", "known_error": "On alloys and other crystals with few anions or none in our tests, it missed measured formation enthalpies by 0.05 eV per atom and volumes by 1.5% on average. Its competing phases and elements may have used any of our builds. Put on one zero, their energies agreed within 0.13 meV per atom in nine of ten, but about one magnetic run in fifty ended in another state."}, "notes": ["A learned potential took the relaxation's first steps, and DFT finished it. No distortion of lower symmetry was looked for, except any that an order of spins or orbitals brings, so the crystal may be unstable against one.", "The hull is built from a list of measured and predicted phases of these elements, in the same method. Most of those were relaxed by a learned potential and then loosely by DFT, which in a few left the potential's cell as it was.", "In our tests the cohesive energies of 22 transition metals missed by 0.4 eV per atom on average, and a compound carries its elements' errors in proportion.", "The states at the Fermi level are averaged over about 0.1 eV.", "The formation energy is relative to hcp Mg, ferromagnetic fcc Ni and tetragonal In.", "Our list of phases has no other structure of this formula, so none was compared."], "structure": {"cell": {"a": 4.15, "b": 5.308, "c": 7.448}, "sites": [["Mg", "4i", 0, 0, 0.3027], ["Ni", "4g", 0, 0.2808, 0], ["In", "2b", 0, 0.5, 0.5]], "relaxed_in": "r²SCAN", "before_relaxation": {"source": "a calculated one from the Alexandria database", "space_group": "Immm", "cell": {"a": 4.153, "b": 5.33, "c": 7.155}, "sites": [["Mg", "4i", 0, 0, 0.3028], ["Ni", "4g", 0, 0.2822, 0], ["In", "2b", 0, 0.5, 0.5]]}}, "values": {"formation_energy_eV_per_atom": -0.15, "energy_above_hull_meV_per_atom": 39, "cohesive_energy_eV_per_atom": 3.18, "band_gap_eV": 0.0, "states_at_fermi_level_per_eV_per_atom": 0.43, "unenhanced_sommerfeld_coefficient_mJ_per_K2_per_mol_of_atoms": 1.01, "density_g_per_cm3": 5.69, "volume_Å3_per_atom": 16.4, "magnetic_order": "none", "dimensions_of_bonding": 3, "is_polar": false, "nearest_neighbours_Å": {"Ni–Ni": 2.33, "Ni–In": 2.55, "Mg–Ni": 2.7}, "neighbours": {"Mg": "6 Ni (2 at 2.70 and 4 at 2.80 Å), 1 Mg at 2.94 Å and 4 In (2 at 3.03 and 2 at 3.06 Å)", "Ni": "1 Ni at 2.33 Å, 2 In at 2.55 Å and 6 Mg (2 at 2.70 and 4 at 2.80 Å)", "In": "4 Ni at 2.55 Å and 8 Mg (4 at 3.03 and 4 at 3.06 Å)"}, "lowest_mixture_of_other_formulas": [{"formula": "MgNiIn", "space_group": "Fddd", "share_of_atoms": 0.6, "formation_energy_eV_per_atom": -0.218, "structure_is_from": "Alexandria"}, {"formula": "Mg2Ni", "space_group": "P6_222", "share_of_atoms": 0.2, "formation_energy_eV_per_atom": -0.123, "structure_is_from": "the Materials Project"}, {"formula": "MgNi2", "space_group": "P6_3/mmc", "share_of_atoms": 0.2, "formation_energy_eV_per_atom": -0.167, "structure_is_from": "the Materials Project"}], "energy_above_that_mixture_meV_per_atom": 39}, "notes_on_the_results": {"notes": ["No lower state came from starting with parallel or opposed spins."]}, "run_times": {"relaxation_and_ground_state": ["The learned potential PET-OMat, first guess at the structure, which DFT may not use (5 atoms): 7 s on 4 vCPUs (Intel Xeon).", "r²SCAN single point, 10 runs: from 8 s (5 atoms, 576 k-points, light settings) to 26 s (10 atoms, 270 k-points, spin-polarised, light settings) on 4 vCPUs (Intel Xeon), summing to 2.7 min.", "r²SCAN single point, 2 runs (10 atoms, 288 k-points, spin-polarised, light settings): 13 to 16 s each on 16 vCPUs (Intel Xeon).", "r²SCAN relaxation (5 atoms, 576 k-points, 6 steps): 16 s on 4 vCPUs (Intel Xeon).", "r²SCAN single point with band energies (5 atoms, 576 k-points, bands at 463 k-points): 15 s on 4 vCPUs (Intel Xeon).", "Together these used 21 vCPU-minutes."]}}